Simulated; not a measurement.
{"material": "amorphous Ca₀.₉Mg₀.₁O₁ on Ga₂AsSb", "family": "amorphous insulators on silicon, germanium and other cubic channels", "design": {"channel": "Ga2AsSb", "host": "Ca", "guest": "Mg", "share": 0.1, "nitrogen": 0}, "what": "one periodic stack of amorphous Ca₀.₉Mg₀.₁O₁ and Ga₂AsSb(001), with two interfaces", "formula": "Ca71Ga48Mg8As20O91Sb20", "method": "A stack is periodic, with two abrupt interfaces on Ga₂AsSb(001), and has no native oxide, interlayer, hydrogen or fixed charge. Both of the channel's faces end in Ga. The insulator has just enough extra anions to take the electrons of the faces' cut bonds. The channel is an unstrained, ordered cell of eight atoms, and not a random alloy. The insulator was melted and quenched between the faces by the learned potential PET-MAD, with every mass set to 25 u, under restraints that keep the channel whole, its back bonds free of anions, the anions apart and the film unpolarised. Then r²SCAN relaxed it for up to about eight steps at one k-point, with the channel's inner planes held, and lined up the two sides by the potentials at their atoms. The insulator's edges are medians over 6 cells of the glass alone, which PET-MAD quenched and r²SCAN relaxed. They are from PBE0 with 1/ε∞ of exact exchange, in one snapshot of PET-MAD's zero-point and 300 K vibrations. The channel's edges are HSE06's at r²SCAN's lattice, with the valence edge raised as spin–orbit coupling raises r²SCAN's. The code is our DFT code, but for the channel's lattice and spin–orbit shift and the glass's ε∞, which are VASP's.", "check_against_measurements": {"summary": "This method failed its check, against internal photoemission from one group on 12 channels and photoemission from seven groups on silicon. Between channels, a change in the insulator's conduction edge over the channel's valence edge was 0.68 eV off (root mean square), where 0.5 was allowed and predicting no change gives 0.70. A change of insulator was 0.69 eV off for electrons, against 0.64, and 0.87 for holes, against 0.92. Without silica, both were about twice as far off as predicting no change. Against internal photoemission, the conduction edges of insulators other than silica lay 0.5 eV too low on silicon, on average, and 0.5 eV too high on germanium. Barriers for holes were 0.7 eV too high on average, and Al₂O₃'s and HfO₂'s on silicon 0.9 to 2.3 eV too high. Nine of the alloy channels weren't compared, SiGe among them. The channel's gap, which the barrier for electrons subtracts, is unchecked, as are the density, the permittivity and the bonds.", "properties": {}}, "caveats": ["The potential feels no long-range field, and it sets where the ions near the interface end up, and so the interface's dipole. Melting eight pairs again in r²SCAN moved their mean barriers by up to 0.7 eV, and the standard errors leave that out.", "A stack has a gap if r²SCAN gives it over 0.3 eV at its one k-point. The others are averaged in, and the mean is unsound if they are the majority.", "By our own rule, a cell is partly crystallised if its cations' strongest Bragg peak is over half a perfect crystal's. Glassy ones have 0.15 to 0.4 of it, and some lie between.", "The hybrid's gaps of these glasses can miss those of real films by about 2 eV either way. Silica's is 9.9 eV against a measured 8.9 (Afanas'ev and Stesmans, 2000)."], "this_stack": {"electron_barrier_ev": 1.423, "hole_barrier_ev": 2.984, "r2scan_gap_at_one_k_point_ev": 1.227}, "mean_of_all_stacks": {"electron_barrier_ev": 1.734, "hole_barrier_ev": 2.673, "percent_with_a_gap": 100.0}, "partly_crystallised": false, "strongest_bragg_peak_of_the_cations": 0.222, "mean_atom_of_the_channel_faces": {"bonds_to_insulator_anions": 2.0, "bonds_to_insulator_cations": 0.062, "bonds_along_the_face": 0.0, "share_with_under_four_bonds": 0.0}, "largest_force_left_ev_angstrom": 0.085, "quench_ps": 13.8, "structure_from_learned_potential": {"lattice_angstrom": [[11.814, 0.0, 0.0], [0.0, 11.814, 0.0], [0.0, 0.0, 40.001]], "sites_fractional": [["Ga", 0.9986, 0.9673, 0.3739], ["Ga", 0.279, 0.271, 0.3663], ["Ga", 0.0251, 0.5287, 0.3835], ["Ga", 0.2249, 0.7455, 0.3683], ["Ga", 0.5468, 0.0276, 0.3668], ["Ga", 0.7363, 0.2616, 0.3643], ["Ga", 0.4918, 0.481, 0.369], ["Ga", 0.776, 0.7857, 0.3743], ["As", 0.1235, 0.3801, 0.3379], ["Sb", 0.3821, 0.1191, 0.3303], ["As", 0.1176, 0.8706, 0.3311], ["Sb", 0.3823, 0.6342, 0.334], ["As", 0.6205, 0.3808, 0.3287], ["Sb", 0.8877, 0.1266, 0.3365], ["As", 0.6429, 0.8815, 0.3325], ["Sb", 0.8777, 0.6227, 0.3389], ["Ga", 0.0139, 0.2547, 0.2982], ["Ga", 0.2384, 0.9982, 0.2952], ["Ga", 0.0043, 0.743, 0.2958], ["Ga", 0.2427, 0.5008, 0.2985], ["Ga", 0.5093, 0.2486, 0.2936], ["Ga", 0.7525, 0.0101, 0.2961], ["Ga", 0.5165, 0.7564, 0.2964], ["Ga", 0.7445, 0.5053, 0.2959], ["As", 0.125, 0.125, 0.2584], ["Sb", 0.375, 0.375, 0.2584], ["As", 0.125, 0.625, 0.2584], ["Sb", 0.375, 0.875, 0.2584], ["As", 0.625, 0.125, 0.2584], ["Sb", 0.875, 0.375, 0.2584], ["As", 0.625, 0.625, 0.2584], ["Sb", 0.875, 0.875, 0.2584], ["Ga", 0.0087, 0.0, 0.2215], ["Ga", 0.2413, 0.25, 0.2215], ["Ga", 0.0087, 0.5, 0.2215], ["Ga", 0.2413, 0.75, 0.2215], ["Ga", 0.5087, 0.0, 0.2215], ["Ga", 0.7413, 0.25, 0.2215], ["Ga", 0.5087, 0.5, 0.2215], ["Ga", 0.7413, 0.75, 0.2215], ["As", 0.125, 0.375, 0.1846], ["Sb", 0.375, 0.125, 0.1846], ["As", 0.125, 0.875, 0.1846], ["Sb", 0.375, 0.625, 0.1846], ["As", 0.625, 0.375, 0.1846], ["Sb", 0.875, 0.125, 0.1846], ["As", 0.625, 0.875, 0.1846], ["Sb", 0.875, 0.625, 0.1846], ["Ga", 0.0087, 0.25, 0.1477], ["Ga", 0.2413, 0.0, 0.1477], ["Ga", 0.0087, 0.75, 0.1477], ["Ga", 0.2413, 0.5, 0.1477], ["Ga", 0.5087, 0.25, 0.1477], ["Ga", 0.7413, 0.0, 0.1477], ["Ga", 0.5087, 0.75, 0.1477], ["Ga", 0.7413, 0.5, 0.1477], ["As", 0.125, 0.125, 0.1108], ["Sb", 0.375, 0.375, 0.1108], ["As", 0.125, 0.625, 0.1108], ["Sb", 0.375, 0.875, 0.1108], ["As", 0.625, 0.125, 0.1108], ["Sb", 0.875, 0.375, 0.1108], ["As", 0.625, 0.625, 0.1108], ["Sb", 0.875, 0.875, 0.1108], ["Ga", 0.0143, 0.9954, 0.0728], ["Ga", 0.2406, 0.2489, 0.0739], ["Ga", 0.0092, 0.5051, 0.0743], ["Ga", 0.2427, 0.7428, 0.073], ["Ga", 0.5089, 0.0049, 0.0716], ["Ga", 0.7423, 0.2439, 0.0719], ["Ga", 0.5139, 0.4994, 0.0737], ["Ga", 0.7338, 0.757, 0.0731], ["As", 0.1388, 0.3918, 0.039], ["Sb", 0.3604, 0.1211, 0.034], ["As", 0.1181, 0.8559, 0.0348], ["Sb", 0.3932, 0.6335, 0.0364], ["As", 0.6181, 0.3689, 0.035], ["Sb", 0.8939, 0.1283, 0.0348], ["As", 0.6391, 0.8965, 0.0334], ["Sb", 0.8606, 0.6194, 0.0384], ["Ga", 0.0096, 0.2902, 0.0031], ["Ga", 0.2512, 0.9532, 0.9973], ["Ga", 0.9631, 0.7559, 0.9983], ["Ga", 0.2786, 0.491, 0.0], ["Ga", 0.4704, 0.2771, 0.9974], ["Ga", 0.7996, 0.9962, 0.9905], ["Ga", 0.5041, 0.7889, 0.9998], ["Ga", 0.7658, 0.4631, 0.0005], ["O", 0.6279, 0.4418, 0.5828], ["O", 0.6296, 0.1527, 0.3833], ["O", 0.55, 0.7215, 0.6026], ["Ca", 0.5803, 0.3325, 0.6386], ["O", 0.195, 0.6169, 0.4799], ["O", 0.3543, 0.3714, 0.9768], ["O", 0.6917, 0.7744, 0.6847], ["O", 0.8818, 0.8867, 0.7441], ["Ca", 0.7468, 0.4493, 0.8773], ["Ca", 0.6769, 0.8294, 0.6294], ["O", 0.828, 0.1185, 0.45], ["Ca", 0.3073, 0.1434, 0.5779], ["Ca", 0.248, 0.1907, 0.9588], ["O", 0.0653, 0.0401, 0.7819], ["O", 0.6106, 0.2447, 0.684], ["O", 0.5925, 0.256, 0.5305], ["O", 0.8552, 0.301, 0.9062], ["Ca", 0.2022, 0.2686, 0.4487], ["O", 0.1429, 0.6284, 0.3893], ["Ca", 0.5429, 0.1574, 0.7295], ["Ca", 0.6782, 0.935, 0.7148], ["Ca", 0.7045, 0.8549, 0.5216], ["Ca", 0.7226, 0.1328, 0.4989], ["O", 0.6141, 0.88, 0.8479], ["O", 0.2957, 0.2872, 0.5374], ["Ca", 0.7482, 0.5151, 0.4171], ["O", 0.3299, 0.1303, 0.9102], ["Ca", 0.5653, 0.5386, 0.9352], ["O", 0.0925, 0.3205, 0.8346], ["O", 0.5895, 0.0876, 0.8998], ["Ca", 0.7343, 0.9999, 0.8728], ["O", 0.1296, 0.1307, 0.4791], ["Ca", 0.5752, 0.649, 0.7133], ["O", 0.8135, 0.6744, 0.6223], ["O", 0.2321, 0.8336, 0.7543], ["Ca", 0.89, 0.6814, 0.5707], ["O", 0.6272, 0.9489, 0.4776], ["O", 0.794, 0.0755, 0.9516], ["O", 0.7717, 0.3254, 0.4058], ["Ca", 0.5334, 0.6883, 0.7995], ["Ca", 0.2544, 0.9435, 0.8041], ["O", 0.6072, 0.324, 0.7591], ["Mg", 0.4813, 0.9446, 0.5059], ["Mg", 0.8078, 0.5996, 0.498], ["O", 0.5909, 0.8191, 0.7537], ["Mg", 0.0517, 0.5359, 0.4714], ["Ca", 0.9424, 0.4339, 0.9389], ["Ca", 0.41, 0.8942, 0.7357], ["Ca", 0.9911, 0.8565, 0.9265], ["O", 0.868, 0.8626, 0.9764], ["O", 0.4028, 0.8774, 0.9028], ["Ca", 0.0525, 0.5074, 0.855], ["O", 0.4296, 0.0517, 0.5406], ["Ca", 0.8002, 0.505, 0.7994], ["O", 0.0945, 0.9998, 0.4076], ["Ca", 0.8045, 0.6309, 0.6783], ["O", 0.9622, 0.6075, 0.507], ["O", 0.1885, 0.5951, 0.8252], ["O", 0.53, 0.1434, 0.8298], ["Ca", 0.275, 0.4265, 0.8246], ["O", 0.1683, 0.7754, 0.9182], ["O", 0.8783, 0.5574, 0.8498], ["Ca", 0.1571, 0.2051, 0.7931], ["O", 0.1795, 0.0119, 0.9606], ["O", 0.3236, 0.3041, 0.783], ["Mg", 0.5277, 0.033, 0.4473], ["Ca", 0.0691, 0.9088, 0.743], ["O", 0.555, 0.7205, 0.9611], ["O", 0.5774, 0.1868, 0.4555], ["Ca", 0.997, 0.0365, 0.4539], ["O", 0.0743, 0.2739, 0.9608], ["O", 0.6889, 0.0722, 0.76], ["O", 0.2949, 0.1902, 0.4062], ["O", 0.776, 0.3498, 0.8291], ["Ca", 0.5927, 0.1068, 0.571], ["O", 0.2766, 0.1159, 0.8298], ["Ca", 0.7717, 0.7405, 0.7577], ["Ca", 0.4542, 0.9914, 0.8596], ["O", 0.7407, 0.5152, 0.9579], ["Ca", 0.4767, 0.2337, 0.8821], ["Ca", 0.6831, 0.2202, 0.9323], ["O", 0.2276, 0.8413, 0.528], ["O", 0.4579, 0.5168, 0.8228], ["O", 0.3725, 0.3589, 0.4648], ["Ca", 0.5077, 0.7666, 0.4147], ["Ca", 0.2799, 0.6222, 0.4306], ["Ca", 0.2024, 0.2116, 0.8721], ["Ca", 0.7819, 0.9042, 0.4442], ["O", 0.9126, 0.901, 0.4878], ["O", 0.7342, 0.4762, 0.4759], ["O", 0.9658, 0.5002, 0.4258], ["Ca", 0.4486, 0.8765, 0.5826], ["O", 0.1677, 0.8927, 0.8517], ["Ca", 0.9576, 0.1565, 0.9327], ["O", 0.3835, 0.7954, 0.8206], ["Ca", 0.4667, 0.3653, 0.5616], ["Ca", 0.3519, 0.7102, 0.5049], ["O", 0.4072, 0.6006, 0.9017], ["O", 0.6443, 0.5065, 0.6708], ["Ca", 0.6774, 0.2203, 0.8029], ["Ca", 0.8687, 0.0419, 0.776], ["O", 0.3704, 0.39, 0.3798], ["Ca", 0.5213, 0.5026, 0.4702], ["Ca", 0.4639, 0.4322, 0.7722], ["Ca", 0.4394, 0.2083, 0.4994], ["O", 0.465, 0.226, 0.6058], ["Ca", 0.5826, 0.9623, 0.7944], ["O", 0.7435, 0.0195, 0.5445], ["O", 0.9894, 0.8321, 0.5607], ["Ca", 0.2774, 0.4596, 0.9213], ["Mg", 0.1122, 0.6366, 0.9378], ["Ca", 0.6524, 0.5771, 0.6194], ["O", 0.765, 0.5672, 0.7332], ["O", 0.5028, 0.9973, 0.6979], ["O", 0.8746, 0.8926, 0.3929], ["Ca", 0.9326, 0.9993, 0.5407], ["Ca", 0.2702, 0.4454, 0.5057], ["O", 0.4421, 0.6657, 0.4565], ["Ca", 0.2846, 0.6777, 0.7817], ["Ca", 0.252, 0.7324, 0.8616], ["Mg", 0.3997, 0.1667, 0.8009], ["O", 0.3852, 0.8821, 0.9817], ["O", 0.3112, 0.9798, 0.6085], ["O", 0.8721, 0.2605, 0.515], ["O", 0.7061, 0.738, 0.4135], ["O", 0.7202, 0.6701, 0.8057], ["O", 0.839, 0.086, 0.8304], ["O", 0.9687, 0.6825, 0.9564], ["Ca", 0.2197, 0.9645, 0.9036], ["Ca", 0.0769, 0.241, 0.5227], ["Ca", 0.4663, 0.2922, 0.4194], ["O", 0.2394, 0.5825, 0.9646], ["Ca", 0.2429, 0.02, 0.51], ["O", 0.7399, 0.6707, 0.5355], ["O", 0.8839, 0.369, 0.9892], ["Ca", 0.8954, 0.3311, 0.4623], ["O", 0.3836, 0.0148, 0.4704], ["Ca", 0.6924, 0.3868, 0.7134], ["Ca", 0.0033, 0.9763, 0.8481], ["O", 0.8809, 0.8718, 0.8825], ["O", 0.5793, 0.9773, 0.6119], ["Mg", 0.4603, 0.4798, 0.8697], ["O", 0.4335, 0.5296, 0.5249], ["O", 0.3319, 0.3669, 0.8748], ["O", 0.0543, 0.0965, 0.8894], ["O", 0.4982, 0.9607, 0.4056], ["Ca", 0.7892, 0.7229, 0.8558], ["Ca", 0.527, 0.75, 0.8813], ["O", 0.5737, 0.3929, 0.8969], ["O", 0.1177, 0.0759, 0.5536], ["Mg", 0.7088, 0.1881, 0.4258], ["O", 0.5089, 0.8064, 0.5302], ["O", 0.5244, 0.1984, 0.9625], ["Ca", 0.562, 0.6381, 0.5522], ["Ca", 0.4581, 0.0585, 0.645], ["Ca", 0.7315, 0.3762, 0.5349], ["Ca", 0.3469, 0.7411, 0.9414], ["Ca", 0.288, 0.9914, 0.4158], ["Ca", 0.7541, 0.7044, 0.948], ["O", 0.3065, 0.7959, 0.4043], ["O", 0.442, 0.6113, 0.7521], ["O", 0.4188, 0.0348, 0.7717], ["O", 0.5577, 0.4843, 0.4109], ["Ca", 0.159, 0.908, 0.5781], ["O", 0.6789, 0.6466, 0.8979], ["Ca", 0.9154, 0.2479, 0.8525], ["O", 0.0883, 0.3779, 0.481], ["Ca", 0.4722, 0.0246, 0.9395], ["Ca", 0.0576, 0.7709, 0.508], ["O", 0.0947, 0.5031, 0.9099]]}, "structure_after_r2scan": {"lattice_angstrom": [[11.814, 0.0, 0.0], [0.0, 11.814, 0.0], [0.0, 0.0, 40.001]], "sites_fractional": [["Ga", 0.9873, 0.9643, 0.3728], ["Ga", 0.2694, 0.2702, 0.3649], ["Ga", 0.0122, 0.5298, 0.383], ["Ga", 0.2165, 0.7433, 0.3675], ["Ga", 0.5371, 0.0261, 0.366], ["Ga", 0.7296, 0.2602, 0.365], ["Ga", 0.4835, 0.4775, 0.3685], ["Ga", 0.7664, 0.7843, 0.3739], ["As", 0.1163, 0.381, 0.3375], ["Sb", 0.3762, 0.12, 0.3295], ["As", 0.1114, 0.8699, 0.3305], ["Sb", 0.3783, 0.6347, 0.3338], ["As", 0.617, 0.3803, 0.3287], ["Sb", 0.8823, 0.128, 0.3368], ["As", 0.6381, 0.8829, 0.3322], ["Sb", 0.8708, 0.6244, 0.3383], ["Ga", 0.0116, 0.2527, 0.2978], ["Ga", 0.2357, 0.9958, 0.2949], ["Ga", 0.0019, 0.7404, 0.2953], ["Ga", 0.2403, 0.4995, 0.2984], ["Ga", 0.5078, 0.2466, 0.2934], ["Ga", 0.7506, 0.0098, 0.296], ["Ga", 0.5148, 0.7554, 0.2963], ["Ga", 0.7424, 0.504, 0.2958], ["As", 0.125, 0.125, 0.2584], ["Sb", 0.375, 0.375, 0.2584], ["As", 0.125, 0.625, 0.2584], ["Sb", 0.375, 0.875, 0.2584], ["As", 0.625, 0.125, 0.2584], ["Sb", 0.875, 0.375, 0.2584], ["As", 0.625, 0.625, 0.2584], ["Sb", 0.875, 0.875, 0.2584], ["Ga", 0.0087, 0.0, 0.2215], ["Ga", 0.2413, 0.25, 0.2215], ["Ga", 0.0087, 0.5, 0.2215], ["Ga", 0.2413, 0.75, 0.2215], ["Ga", 0.5087, 0.0, 0.2215], ["Ga", 0.7413, 0.25, 0.2215], ["Ga", 0.5087, 0.5, 0.2215], ["Ga", 0.7413, 0.75, 0.2215], ["As", 0.125, 0.375, 0.1846], ["Sb", 0.375, 0.125, 0.1846], ["As", 0.125, 0.875, 0.1846], ["Sb", 0.375, 0.625, 0.1846], ["As", 0.625, 0.375, 0.1846], ["Sb", 0.875, 0.125, 0.1846], ["As", 0.625, 0.875, 0.1846], ["Sb", 0.875, 0.625, 0.1846], ["Ga", 0.0087, 0.25, 0.1477], ["Ga", 0.2413, 0.0, 0.1477], ["Ga", 0.0087, 0.75, 0.1477], ["Ga", 0.2413, 0.5, 0.1477], ["Ga", 0.5087, 0.25, 0.1477], ["Ga", 0.7413, 0.0, 0.1477], ["Ga", 0.5087, 0.75, 0.1477], ["Ga", 0.7413, 0.5, 0.1477], ["As", 0.125, 0.125, 0.1108], ["Sb", 0.375, 0.375, 0.1108], ["As", 0.125, 0.625, 0.1108], ["Sb", 0.375, 0.875, 0.1108], ["As", 0.625, 0.125, 0.1108], ["Sb", 0.875, 0.375, 0.1108], ["As", 0.625, 0.625, 0.1108], ["Sb", 0.875, 0.875, 0.1108], ["Ga", 0.0133, 0.9961, 0.0725], ["Ga", 0.2377, 0.2503, 0.0748], ["Ga", 0.0082, 0.5058, 0.0747], ["Ga", 0.2404, 0.7446, 0.0726], ["Ga", 0.5095, 0.0049, 0.0722], ["Ga", 0.7435, 0.2414, 0.0719], ["Ga", 0.5131, 0.499, 0.0737], ["Ga", 0.7335, 0.7565, 0.0733], ["As", 0.1354, 0.3915, 0.0392], ["Sb", 0.3598, 0.1224, 0.0363], ["As", 0.1126, 0.8544, 0.034], ["Sb", 0.3918, 0.6327, 0.0361], ["As", 0.6124, 0.3619, 0.0353], ["Sb", 0.8939, 0.1287, 0.0337], ["As", 0.6362, 0.8941, 0.033], ["Sb", 0.8566, 0.6154, 0.0386], ["Ga", 0.0083, 0.293, 0.0017], ["Ga", 0.2553, 0.9573, 0.0011], ["Ga", 0.9474, 0.7556, 0.9973], ["Ga", 0.2676, 0.4955, 0.0008], ["Ga", 0.4568, 0.2786, 0.9976], ["Ga", 0.7852, 0.9962, 0.9916], ["Ga", 0.5003, 0.7862, 0.9986], ["Ga", 0.759, 0.4559, 0.002], ["O", 0.6052, 0.4422, 0.5799], ["O", 0.6197, 0.152, 0.3819], ["O", 0.5257, 0.7149, 0.6018], ["Ca", 0.548, 0.3294, 0.6391], ["O", 0.1772, 0.6096, 0.4796], ["O", 0.3509, 0.3834, 0.9766], ["O", 0.6596, 0.7686, 0.6862], ["O", 0.8474, 0.8846, 0.7445], ["Ca", 0.7156, 0.4461, 0.878], ["Ca", 0.6476, 0.8221, 0.6307], ["O", 0.8068, 0.0945, 0.4488], ["Ca", 0.2887, 0.1359, 0.5762], ["Ca", 0.2487, 0.196, 0.9573], ["O", 0.029, 0.0469, 0.7792], ["O", 0.5715, 0.2424, 0.6844], ["O", 0.5754, 0.2478, 0.5296], ["O", 0.8281, 0.304, 0.9062], ["Ca", 0.1855, 0.2549, 0.4475], ["O", 0.1326, 0.6262, 0.3879], ["Ca", 0.5053, 0.153, 0.7302], ["Ca", 0.6455, 0.9308, 0.7159], ["Ca", 0.6798, 0.8476, 0.5223], ["Ca", 0.7062, 0.1248, 0.498], ["O", 0.5808, 0.8619, 0.8506], ["O", 0.2796, 0.2752, 0.5351], ["Ca", 0.7339, 0.5142, 0.4169], ["O", 0.3061, 0.1242, 0.9059], ["Ca", 0.5387, 0.5217, 0.94], ["O", 0.0582, 0.3231, 0.8356], ["O", 0.5621, 0.0786, 0.9006], ["Ca", 0.7017, 0.9918, 0.8721], ["O", 0.1041, 0.1193, 0.4779], ["Ca", 0.5404, 0.6519, 0.7168], ["O", 0.7862, 0.6698, 0.6238], ["O", 0.1941, 0.8369, 0.7529], ["Ca", 0.8673, 0.6757, 0.5729], ["O", 0.606, 0.9391, 0.4776], ["O", 0.7724, 0.0781, 0.9531], ["O", 0.7642, 0.3178, 0.4077], ["Ca", 0.5006, 0.6918, 0.805], ["Ca", 0.214, 0.9497, 0.8029], ["O", 0.5696, 0.3192, 0.7598], ["Mg", 0.4589, 0.9352, 0.505], ["Mg", 0.7918, 0.5979, 0.4983], ["O", 0.5561, 0.8165, 0.754], ["Mg", 0.0355, 0.527, 0.4708], ["Ca", 0.9116, 0.4445, 0.9377], ["Ca", 0.373, 0.8954, 0.7355], ["Ca", 0.9577, 0.855, 0.9247], ["O", 0.8564, 0.865, 0.9762], ["O", 0.3689, 0.8685, 0.9037], ["Ca", 0.0238, 0.512, 0.8547], ["O", 0.4131, 0.0419, 0.5403], ["Ca", 0.7611, 0.4995, 0.7993], ["O", 0.0854, 0.9986, 0.4059], ["Ca", 0.7692, 0.6236, 0.6797], ["O", 0.9462, 0.5927, 0.5073], ["O", 0.1653, 0.6014, 0.8267], ["O", 0.4923, 0.1314, 0.8296], ["Ca", 0.2472, 0.4302, 0.8272], ["O", 0.1388, 0.7777, 0.9199], ["O", 0.8479, 0.55, 0.848], ["Ca", 0.1201, 0.214, 0.7925], ["O", 0.2065, 0.0163, 0.9619], ["O", 0.2912, 0.3109, 0.7847], ["Mg", 0.5116, 0.0265, 0.4469], ["Ca", 0.0326, 0.913, 0.7412], ["O", 0.5435, 0.7254, 0.9576], ["O", 0.5633, 0.1797, 0.4546], ["Ca", 0.9797, 0.0184, 0.4511], ["O", 0.0729, 0.2741, 0.9594], ["O", 0.6527, 0.0672, 0.7612], ["O", 0.2825, 0.1879, 0.4047], ["O", 0.7365, 0.3444, 0.829], ["Ca", 0.5757, 0.1005, 0.5702], ["O", 0.2315, 0.1215, 0.8273], ["Ca", 0.7386, 0.7376, 0.7584], ["Ca", 0.4211, 0.9741, 0.8602], ["O", 0.719, 0.5064, 0.9601], ["Ca", 0.4493, 0.2264, 0.8818], ["Ca", 0.6531, 0.2122, 0.9326], ["O", 0.2112, 0.8347, 0.5275], ["O", 0.4311, 0.5175, 0.8262], ["O", 0.3568, 0.35, 0.4636], ["Ca", 0.4928, 0.7633, 0.414], ["Ca", 0.2624, 0.6195, 0.4302], ["Ca", 0.1701, 0.2094, 0.8724], ["Ca", 0.7634, 0.8951, 0.4443], ["O", 0.8981, 0.8839, 0.4875], ["O", 0.7146, 0.4772, 0.4758], ["O", 0.9523, 0.4995, 0.4252], ["Ca", 0.4274, 0.871, 0.5813], ["O", 0.1386, 0.8952, 0.8521], ["Ca", 0.9328, 0.1683, 0.9347], ["O", 0.3511, 0.8138, 0.8171], ["Ca", 0.4487, 0.3572, 0.5597], ["Ca", 0.3341, 0.6997, 0.5047], ["O", 0.386, 0.5963, 0.9063], ["O", 0.6149, 0.4982, 0.6697], ["Ca", 0.6393, 0.2141, 0.8033], ["Ca", 0.8325, 0.0368, 0.7776], ["O", 0.3611, 0.3882, 0.3785], ["Ca", 0.5041, 0.4962, 0.4685], ["Ca", 0.4332, 0.4347, 0.775], ["Ca", 0.4237, 0.1995, 0.4978], ["O", 0.4435, 0.2204, 0.6046], ["Ca", 0.5383, 0.9588, 0.7944], ["O", 0.7278, 0.0125, 0.5439], ["O", 0.9739, 0.8197, 0.5613], ["Ca", 0.2467, 0.4578, 0.9233], ["Mg", 0.0858, 0.6368, 0.9384], ["Ca", 0.6273, 0.5705, 0.6187], ["O", 0.7274, 0.562, 0.734], ["O", 0.4725, 0.992, 0.6974], ["O", 0.867, 0.8875, 0.3935], ["Ca", 0.9152, 0.9828, 0.5387], ["Ca", 0.2525, 0.4337, 0.5038], ["O", 0.4248, 0.6604, 0.4558], ["Ca", 0.252, 0.6856, 0.7821], ["Ca", 0.231, 0.7405, 0.8628], ["Mg", 0.3618, 0.1675, 0.8009], ["O", 0.381, 0.8771, 0.9832], ["O", 0.2901, 0.9742, 0.6079], ["O", 0.8502, 0.258, 0.5116], ["O", 0.692, 0.7326, 0.412], ["O", 0.6874, 0.6671, 0.8057], ["O", 0.808, 0.0838, 0.8316], ["O", 0.9397, 0.6767, 0.9556], ["Ca", 0.1905, 0.9651, 0.9058], ["Ca", 0.0497, 0.2314, 0.5201], ["Ca", 0.4529, 0.2862, 0.418], ["O", 0.2113, 0.5828, 0.9664], ["Ca", 0.2213, 0.0138, 0.5087], ["O", 0.7229, 0.6664, 0.5363], ["O", 0.8798, 0.3685, 0.9879], ["Ca", 0.8796, 0.3297, 0.4592], ["O", 0.3653, 0.0131, 0.4696], ["Ca", 0.6522, 0.3839, 0.7141], ["Ca", 0.9728, 0.9768, 0.8501], ["O", 0.8492, 0.8661, 0.8808], ["O", 0.5578, 0.9715, 0.6113], ["Mg", 0.4335, 0.4783, 0.8732], ["O", 0.4138, 0.5214, 0.5235], ["O", 0.3031, 0.3646, 0.8769], ["O", 0.0262, 0.0848, 0.8937], ["O", 0.4872, 0.9576, 0.4045], ["Ca", 0.7585, 0.7157, 0.8557], ["Ca", 0.5161, 0.7475, 0.8954], ["O", 0.547, 0.3862, 0.8989], ["O", 0.0971, 0.0669, 0.5523], ["Mg", 0.695, 0.1777, 0.4252], ["O", 0.4875, 0.7973, 0.5296], ["O", 0.4863, 0.1965, 0.9604], ["Ca", 0.5429, 0.6282, 0.5515], ["Ca", 0.4353, 0.0529, 0.6443], ["Ca", 0.7114, 0.3732, 0.5315], ["Ca", 0.3141, 0.7411, 0.9447], ["Ca", 0.2761, 0.9885, 0.4133], ["Ca", 0.7375, 0.6926, 0.9495], ["O", 0.2926, 0.7937, 0.4047], ["O", 0.407, 0.6112, 0.7547], ["O", 0.3831, 0.0429, 0.7689], ["O", 0.5472, 0.4767, 0.4107], ["Ca", 0.1406, 0.9008, 0.5773], ["O", 0.665, 0.6313, 0.8998], ["Ca", 0.8794, 0.2513, 0.8522], ["O", 0.0726, 0.368, 0.4791], ["Ca", 0.4366, 0.0178, 0.9394], ["Ca", 0.0417, 0.756, 0.5086], ["O", 0.0676, 0.507, 0.9094]]}, "definitions": "The barrier for holes is the channel's valence edge less the insulator's, and that for electrons is the insulator's conduction edge less the channel's. By our own rule, the glass's valence edge passes over one filled level for every 20 anions, which in oxides usually puts it 0.2 to 0.7 eV under the highest, and with nitrogen can put it further. Its conduction edge passes over up to as many empty levels that are spread over fewer than ten atoms.", "run_times": ["r²SCAN and HSE06 on the channel's crystal in our DFT code (8 atoms): 91 s on 16 vCPUs (AMD EPYC).", "melt, quench and vibrations of the glass with PET-MAD, 6 runs (114 atoms): 2,491 to 3,576 s each on 4 vCPUs (AMD EPYC).", "r²SCAN relaxation of the glass in our DFT code, 6 runs (114 atoms): 143 to 1,750 s each on 16 vCPUs (AMD EPYC, Intel Xeon).", "levels of the glass in our DFT code, once with HSE06 and twice with dielectric-dependent PBE0, 6 runs (114 atoms): 460 to 734 s each on 16 vCPUs (AMD EPYC, Intel Xeon).", "melt and quench of the insulator on the channel with PET-MAD, 10 runs (258 atoms): 601 to 1,507 s each on 16 vCPUs (AMD EPYC, Intel Xeon).", "r²SCAN relaxation of the stack in our DFT code, 10 runs (258 atoms): 373 to 767 s each on 16 vCPUs (AMD EPYC, Intel Xeon)."]}